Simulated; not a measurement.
{"formula": "Zn2SnF6", "space_group": "P-31m", "property": "electric field gradients and quadrupole couplings", "method": {"name": "r²SCAN", "program": "dft", "known_error": "In our tests on 74 crystals, 83 quadrupole couplings of various elements lay typically 10% from the measured ones, and within 25% four times in five, though small ones can be far off."}, "notes": ["The gradients are for atoms at rest. Vzz is the tensor's principal value of largest size. A coupling is the size of eQVzz/h, for the isotope's tabulated quadrupole moment Q (Stone, IAEA, INDC(NDS)-0833, 2021).", "Spin–orbit coupling is left out, which can move the gradients at and beside Sn. In our tests it moved some heavy elements' by next to nothing, and Bi's in Bi₂Se₃ by over half.", "The remaining notes are on the crystal's structure and ground state.", "The gap of a halide in r²SCAN is typically 25 to 35% too narrow, by our tests."], "values": {"sites": {"Zn": {"Vzz_1e21_V_per_m2": 0.99, "asymmetry": 0.0, "Vzz_axis": "along c", "isotope": "67Zn", "quadrupole_coupling_size_MHz": 2.92, "highest_NQR_line_MHz": 0.875}, "Sn": {"Vzz_1e21_V_per_m2": -1.56, "asymmetry": 0.0}, "F": {"Vzz_1e21_V_per_m2": -6.64, "asymmetry": 0.15}}}, "structure": {"cell": {"a": 5.332, "c": 5.109}, "sites": [["Zn", "2c", "1/3", "2/3", 0], ["Sn", "1b", 0, 0, 0.5], ["F", "6k", 0.3628, 0, 0.2165]], "relaxed_in": "r²SCAN", "starting_structure": "a calculated one from the Alexandria database"}, "ground_state": {"method": "r²SCAN", "program": "dft", "energy_above_hull_meV_per_atom": 47, "magnetic_order": "none"}, "run_times": {"this_property": ["r²SCAN single point with electric field gradients (9 atoms, 392 k-points): 9 s on 4 vCPUs (AMD EPYC)."]}}